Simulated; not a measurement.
{"formula": "Ti6MnSe2", "space_group": "P-62m", "property": "magnetic ground state among collinear orders", "method": {"name": "r²SCAN", "program": "dft", "known_error": "On metals of V to Ni other than oxides and halides in our tests, it told rightly whether a magnet has a net moment or is an antiferromagnet in 82 of 96, made strong magnets' net moments 14% too large on average, and gave moments to 13 of 22 that have no magnetic order. Its competing phases and elements may have used any of our builds. Put on one zero, their energies agreed within 0.13 meV per atom in nine of ten, but about one magnetic run in fifty ended in another state."}, "notes": ["The moments are spins alone, and a site's is that within a sphere whose radius is about 0.4 of its atom's shortest bond.", "A label such as Ti1 counts that element's sites, in the structure's order.", "Moments that are too large can reverse the polarisation's sign, as they do in iron.", "In our tests r²SCAN made most magnetic metals' net moments too large, a few by over half. A weak moment can be several times too large, and even a large one may not be real."], "caution": "Some of these results are doubtful; see the notes after them.", "structure": {"cell": {"a": 6.926, "c": 3.401}, "sites": [["Ti", "3f", 0.4147, 0, 0], ["Ti", "3g", 0.7521, 0, 0.5], ["Mn", "1a", 0, 0, 0], ["Se", "2d", "1/3", "2/3", 0.5]], "relaxed_in": "r²SCAN", "starting_structure": "a calculated one from the Open Quantum Materials Database"}, "values": {"magnetic_order": "ferromagnetic", "kind_of_order_is_decided_in_this_method": true, "net_moment_μB_per_formula_unit": 2.39, "magnetisation_T": 0.2, "site_moments_μB": {"Ti1": 0.2, "Ti2": -0.07, "Mn": 1.92}, "spin_polarisation_at_fermi_level_percent": -14, "list_of_orders": [{"order": "parallel spins", "energy_meV_per_magnetic_atom": 0}, {"order": "spins opposed in none of the Mn–Mn pairs at 3.40 Å and 1/3 at 6.93 Å", "energy_meV_per_magnetic_atom": 9.8}, {"order": "spins opposed in none of the Mn–Mn pairs at 3.40 Å and 2/3 at 6.93 Å", "energy_meV_per_magnetic_atom": 28}, {"order": "spins opposed in half of the Mn–Mn pairs at 3.40 Å and 2/3 at 6.93 Å", "energy_meV_per_magnetic_atom": 118}, {"order": "spins opposed in all of the Mn–Mn pairs at 3.40 Å and 2/3 at 6.93 Å (1.5 μB on Mn)", "energy_meV_per_magnetic_atom": 172}]}, "ground_state": {"method": "r²SCAN", "program": "dft", "energy_above_hull_meV_per_atom": 33}, "notes_on_the_results": {"notes": ["By their coarse meshes of k-points, the list's energies can be several meV off.", "The polarisation is averaged over about 0.1 eV, and is negative since it favours the minority spin.", "This is the lowest state found from 12 collinear starts. The list's distances and energies, per Mn, are from rougher runs with fewer k-points, on the structure relaxed from parallel spins. With the full k-points, and relaxed only where that promised a gain, the best other state of short period (spins opposed in none of the pairs at 3.40 Å and 2/3 at 6.93 Å) lies 28 meV per Mn higher. An order that turns over less often, as with two layers up and two down, or unevenly, as with one spin in four, lies closer to parallel spins, at +11.6 meV per Mn with the full k-points, but isn't counted as the best other state. The list leaves out further states, from +120 up."]}}